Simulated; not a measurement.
{"film": "amorphous In–Ga–Zn oxide (In:Ga:Zn = 1:1:4)", "defect": "one added F", "series": "Added F atoms in amorphous In–Ga–Zn oxide (In:Ga:Zn = 1:1:4), from site to site", "method": "Plane-wave PAW DFT in our DFT code, at the one k-point (¼, ¼, ¼) and at the film's own fixed lattice. r²SCAN found the structures, with the middle of a smooth cutoff at 330 eV in the searches and then at 540 eV. HSE06, DD-PBE0 and HISS are single points at those structures, at 510 eV. DD-PBE0 has 1/ε∞ = 0.272 of exact exchange, by the film's calculated ε∞, and HISS is a double range-separated hybrid. An even number of electrons was relaxed without spin, and then tested for a lower magnetic state in r²SCAN, but not in the hybrids. \"HSE06, relaxed\" is no single point, but has each structure converged again in HSE06. At each charge DFT relaxed starting structures about the site. Where a first round of those gave a form of the wanted sort, with an even number of electrons, a learned potential proposed more. The lowest form of that sort was taken, which needn't be the lowest in the cell. Where hops were searched, it then settled, step by step, into any lower minimum that it reaches with its charge kept, either over less than 0.2 eV or, if that minimum is no hop away, by a way no higher than its lowest hop. The film wasn't annealed about it. Only the ion F⁻ was searched, between the film's atoms or in the place of an O that it pushes out. The first starts lay within about 3.5 Å of the chosen O, and were followed wherever they relaxed to. A formation energy has the Fermi level at the same method's conduction edge, counts F from ½F₂ at rest, and has Kumagai and Oba's correction for a charge's images. The edges are from a 2×2×2 mesh through Γ. Electrons that spread over more than a quarter of the atoms are the band's, and give no value. Atoms' charges and spins, lengths and harmonic wavenumbers are r²SCAN's, the last with all but the defect's own atoms held. A free energy adds the ideal gases, those atoms' modes and an O₂'s spin states, less the chosen O's three modes for each O of the film that those atoms include or replace, and no other change in the film's vibrations or edges. To see whether the glass itself had relaxed, each of r²SCAN's forms was undone and relaxed, which can miss a gain. A form one hop away wasn't, and may include one. It's the end of a hop that was recorded, and others may end lower. In, Ga and Zn count as bonded to O, F or N within 2.65, 2.35 and 2.5 Å, and to Cl within 0.35 more. Two anions are bonded within 2.1 Å, or 2.3 with Cl. A metal's count of O leaves out an added O₂. Its bond to O is broken or made if it passes that length by 0.15 Å on both sides. Coordinates are in Å from the middle of the defect's anions, or from the O that has most of a lone hole, as are a form's distances to the chosen site and to other forms. The film's change leaves out any atom that is added or taken out, with its bonds.", "film's_making": "The film is modelled by 6 cubic, periodic and stoichiometric cells of 156 atoms, with no surface and no hydrogen of their own. A learned potential cooled each from a melt, at 10 K/ps from 1,900 to 700 K, at no pressure. 2 more of this film's cells were dropped for beginning to crystallise. r²SCAN relaxed the cells to zero pressure, though a cube keeps a shear stress of about 1 GPa, and aged them: it put a vacancy (neutral, and +2) or a proton at each O, or a hydride beside each metal atom, relaxed, undid that and relaxed again, and kept any form that was over 0.04 eV lower with no O–O or metal–metal bond. A wider search can still find lower ones. A sputtered or ALD film isn't made so, and its structure may differ.", "known_errors": "At 30 sites of ten such defects in three compositions, r²SCAN's search was repeated with up to twice the starts and other random shakes. Of their 55 forms, 51 kept their energy within 0.05 eV. The other four differed by 0.3 to 0.5 eV (20 to 35% of r²SCAN's mean gap), two each way, so a search can miss a lower form. In cells four times as large, relaxed again in r²SCAN at the lower cutoff and with no new search, 55 formation energies moved by 0.13 eV, and 39 levels by 0.12 (root mean squares; both about 9% of that gap). Those of charged added O, of two holes and of two trapped electrons moved by up to 0.5. At the same structures, 16 r²SCAN levels differed in VASP by 0.04 eV, and 47 formation energies by 0.08 (root mean squares; 3 and 6% of that gap).", "lab_check": "No energy or level of this defect in an amorphous film was compared with a measurement, so those and their trends with composition are unchecked. In crystals, the enthalpies of making ZnF₂ and GaF₃ from their metals' oxides and F₂, with O₂ given off, were compared with measured ones, at 298 K and with r²SCAN's harmonic modes. HSE06's were 2.5% off (0.05 eV for each F; a root mean square), within our bar of 0.2 eV, r²SCAN's and DD-PBE0's 3%, and HISS's 6%. HSE06's gap of amorphous InGaZnO₄ is 21% under measured ones, and DD-PBE0's and HISS's are 8 to 9% over.", "cell": {"atoms": "In12 Ga12 Zn48 O84", "side_Å": 12.55, "film's_density_g/cm³": 5.7}, "site": "cell 5, site 107, an O that was chosen at random, apart from its cell's others", "cell's_gap_eV": {"r²SCAN": 1.16, "HSE06": 2.33, "DD-PBE0": 3.24, "HISS": 3.21, "HSE06, relaxed": 2.36}, "calculated_static_permittivity_in_the_correction": 12.2, "charges": [{"charge": "−1", "starting_structures": "45", "it_is": "a fluoride ion", "its_anions": [{"atom": "F", "its_metals_(and_how_many_O_each_has)": "Zn at 2.06 Å (3 O), In at 2.16 Å (5 O), Zn at 2.48 Å (4 O)", "Bader_charge_e": -0.8}], "from_the_chosen_site_Å": 4.34, "film's_change": {"furthest_move": "O by 0.83 Å", "move_over_0.5_Å": "1 O", "bonds_broken": "1 In–O", "bonds_made": "2 Zn–O"}, "atoms_within_3.5_Å_xyz": "F 0.00 0.00 0.00; Zn 0.49 -1.39 1.45; In -1.75 -0.04 -1.27; Zn 2.04 -0.96 -1.03; O 1.38 -2.36 0.09; O -2.64 1.06 0.39; O -1.00 -0.86 2.60; O -1.18 -2.17 -1.56; O 1.18 -0.45 -2.67; O -1.32 2.05 -1.72; O 1.87 -0.51 2.68; O 3.47 -0.19 0.00", "its_own_atoms'_wavenumbers_cm⁻¹": [356, 230, 193], "formation_energy_eV": {"r²SCAN": -3.38, "HSE06": -3.41, "DD-PBE0": -3.84, "HISS": -4.03, "HSE06, relaxed": -3.43}, "of_which_the_images'_correction_in_r²SCAN_eV": 0.11, "to_add_for_a_free_energy_eV": {"against": "1 bar of F₂", "100 °C": 0.32, "250 °C": 0.43}}], "note_on_the_runs": "A run of rough relaxations has up to four, with the time of all and the steps of the longest.", "run_times": ["rough r²SCAN relaxations of a search, in our DFT code, 13 runs (156 to 157 atoms): 55 to 1,177 s each on 4 vCPUs (AMD EPYC, Intel Xeon).", "relaxations with a learned potential, and not DFT (157 atoms): 6 s on one shared H100.", "r²SCAN relaxation and single point, in our DFT code (157 atoms): 151 s on 8 vCPUs (AMD EPYC).", "single points in HSE06, DD-PBE0, HISS, with the search for lower states, in our DFT code (157 atoms): 39 s on one H100.", "HSE06 relaxation and single point, in our DFT code (157 atoms): 22 s on one H100.", "r²SCAN force constants by finite differences, in our DFT code, 2 runs (156 to 157 atoms): 158 to 258 s each on 8 vCPUs (AMD EPYC).", "the molecule F₂ in each method, with its modes, in our DFT code (2 atoms): 183 s on 8 vCPUs (AMD EPYC).", "rough r²SCAN relaxations of a search, in our DFT code (156 atoms): 44 s on 8 vCPUs (AMD EPYC).", "r²SCAN relaxation and single point, in our DFT code (156 atoms): 14 s on one H200.", "single points in HSE06, DD-PBE0, HISS, with the search for lower states, in our DFT code (156 atoms): 47 s on one H200.", "HSE06 relaxation and single point, in our DFT code (156 atoms): 18 s on one H200.", "single points in r²SCAN, HSE06, DD-PBE0, HISS, with the search for lower states, in our DFT code (156 atoms): 105 s on one H200.", "single points in HSE06, with the search for lower states, in our DFT code (156 atoms): 33 s on one H200."]}